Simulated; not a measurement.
{"formula": "CoPSe", "space_group": "Pbca", "property": "doping limits", "method": {"name": "r²SCAN supercells of the charged native defects, at one k-point, corrected for their size, and set against HSE06's band edges", "program": "VASP 6.6.1, with our DFT code for the band edges and the permittivity, and pydefect 0.10.1 for the correction", "known_error": "Where two crystals' limits differed by 0.75 eV or more, the one with the lower value had reached the higher measured carrier density in 26 of 26 p-type pairs, mostly against three oxides, and 36 of 47 n-type ones, and in wide gaps the limits can be too hopeful by 0.7 eV or more."}, "notes": ["A limit is the Fermi level at which the first of these native defects costs nothing, and says nothing of whether a dopant dissolves or is shallow."], "values": {"host_band_gap_eV": 1.47, "p_type_limit_above_valence_band_eV": 0.12, "n_type_limit_below_conduction_band_eV": 0.01, "growth_for_these_limits": "the best for each doping"}, "structure": {"cell": {"a": 5.577, "b": 5.659, "c": 11.191}, "sites": [["Co", "8c", 0.0135, 0.1787, 0.1198], ["P", "8c", 0.1264, 0.6807, 0.5648], ["Se", "8c", 0.1184, 0.0703, 0.3237]], "relaxed_in": "r²SCAN", "starting_structure": "a calculated one from the Materials Project"}, "ground_state": {"method": "r²SCAN", "program": "our DFT code", "energy_above_hull_meV_per_atom": 0, "magnetic_order": "none"}, "notes_on_the_results": {"notes": ["The limits are from vacancies of Co, P and Se; the vacancy of a whole PSe group; interstitial Co, P and Se; the antisites Co on P, Co on Se, P on Co, P on Se, Se on Co and Se on P. Net charges are in brackets, with any spin. The elements' usual charges are no guide here, so each is taken with its electrons paired at growing charges of both signs, up to one that is too great for it, and beyond 4 only as far as its ions' full charges lead. Unpaired electrons are tried where one of those states has a level for them. A listed state needn't be the defect's stable one anywhere in the gap, and at a high charge may include carriers that the host traps beside it. High spins are tried on an added Co atom, but seldom on those around a defect. A defect that rebuilds its bonds in a way that wasn't calculated may cost less, which would make a limit too hopeful. No group was calculated as an interstitial. The supercell has 96 atoms, and its images lie 11.3 Å apart. There, at one mean-value k-point, away from Γ, VASP relaxed 226 defect structures with PBEsol, and then, with r²SCAN, each defect's best at each charge that it held. A relaxation stops, often at its first step in the second functional, once it is predicted to gain under 4 meV more in the first or 8 meV in the second, and that gain is counted. One that runs out of steps may have up to 50 meV left. The size correction (after Kumagai and Oba) uses a static permittivity of 22 to 23 by axis.", "Aligned by the mean electrostatic potential, HSE06's valence-band top lies 0.32 eV below r²SCAN's, and its conduction-band bottom 0.32 eV above r²SCAN's, whose gap is 0.83 eV with the supercell's settings. HSE06 may make the gap of a non-magnetic compound of Co far too wide, as it does that of pyrite, FeS₂, by over 1 eV, and the limits then too deep. The chemical potentials are bounded by the crystal's competing phases, calculated in our DFT code with r²SCAN at 0 K. Any lower form of its own formula is ignored.", "p-type limit: 0.12 eV, counted from the valence-band top into the gap. With the Fermi level there, Se on P (+) costs nothing. By HSE06's edges that is too near the edge to tell whether p-type doping is hindered. This is in the growth that favours p-type doping most, with chemical potentials, counted from the elements at 0 K, of −0.46 eV for Co, −0.55 eV for P and −0.42 eV for Se, in equilibrium with solid CoP₂ from the Materials Project and solid CoP from the Materials Project.", "In that growth, with the Fermi level at the valence-band top, the formation energies, in the order in which the donors would pin it, are −0.12 eV for Se on P (+), 1.10 eV for P on Co (2+), 1.68 eV for interstitial Co (3+), 1.62 eV for interstitial Co (2+, spin 1/2), 4.39 eV for interstitial P (5+), 1.82 eV for the Se vacancy (2+), 2.75 eV for Se on Co (3+), 3.94 eV for interstitial P (4+, spin 1/2), 3.46 eV for the Co vacancy (3+), 4.76 eV for interstitial Se (4+), 3.69 eV for interstitial P (3+), 2.55 eV for Se on Co (2+, spin 1/2), 6.43 eV for Co on Se (5+), 4.40 eV for interstitial Se (3+, spin 1/2), 2.99 eV for Co on Se (2+, spin 1/2), 3.11 eV for the Co vacancy (2+, spin 1/2), 1.76 eV for interstitial Co (+, spin 1), 3.83 eV for interstitial P (2+, spin 1/2), 2.06 eV for P on Co (+, spin 1/2), 2.13 eV for the P vacancy (+), 4.44 eV for the PSe vacancy (2+, spin 1/2), 2.32 eV for the Se vacancy (+, spin 1/2), 2.56 eV for Se on Co (+), 2.58 eV for Co on P (+, spin 1/2), 5.32 eV for interstitial Se (2+), 2.88 eV for Co on Se (+, spin 1), 2.95 eV for the Co vacancy (+), 4.20 eV for interstitial P (+), 4.47 eV for the PSe vacancy (+) and 5.89 eV for interstitial Se (+, spin 1/2). Where a defect costs more at a greater charge, by these energies it never takes that charge with the Fermi level in the gap. Se on P (+) has 3 Co at 2.28 Å and 1 Se at 2.42 Å, where P had 3 Co at 2.21 to 2.25 Å and 1 Se at 2.33 Å.", "n-type limit: 0.01 eV, counted from the conduction-band bottom into the gap. With the Fermi level there, P on Se (−) costs nothing. By HSE06's edges that is too near the edge to tell whether n-type doping is hindered. This is in the growth that favours n-type doping most, with chemical potentials, counted from the elements at 0 K, of −1.01 eV for Co, −0.42 eV for P and 0.00 eV for Se, in equilibrium with elemental Se and solid CoSe₂ from the Materials Project.", "In that growth, with the Fermi level at the conduction-band bottom, the formation energies, in the order in which the acceptors would pin it, are −0.01 eV for P on Se (−), 1.09 eV for the P vacancy (2−, spin 3/2), 1.72 eV for the Co vacancy (3−), 1.79 eV for the P vacancy (3−), 2.60 eV for Co on P (3−, spin 3/2), 1.83 eV for the Co vacancy (2−, spin 1/2), 5.06 eV for the PSe vacancy (4−, spin 1/2), 2.59 eV for Co on P (2−, spin 2), 4.11 eV for the PSe vacancy (3−, spin 1), 3.31 eV for the Se vacancy (2−, spin 1), 1.74 eV for the P vacancy (−, spin 1), 3.89 eV for the PSe vacancy (2−, spin 3/2), 4.31 eV for Co on Se (2−, spin 3/2), 2.17 eV for the Co vacancy (−, spin 1), 2.46 eV for interstitial Co (−), 2.86 eV for Co on P (−, spin 3/2), 3.21 eV for the Se vacancy (−, spin 1/2), 7.60 eV for interstitial Se (2−), 3.84 eV for Co on Se (−), 3.96 eV for the PSe vacancy (−, spin 1), 5.19 eV for interstitial P (−) and 7.37 eV for interstitial Se (−, spin 1/2). Where a defect costs more at a greater charge, by these energies it never takes that charge with the Fermi level in the gap. P on Se (−) has 1 P at 2.21 Å and 3 Co at 2.32 to 2.39 Å, where Se had 1 P at 2.33 Å and 3 Co at 2.37 to 2.43 Å.", "The P vacancy (3+), the P vacancy (2+), the Se vacancy (4+), the Se vacancy (3+), the PSe vacancy (3+), Co on P (2+), Co on P (4+), Co on P (3+), Co on Se (3+), Co on Se (4+), Co on Se (6+), P on Co (4+), P on Co (3+), P on Se (+), Se on P (3+) and Se on P (2+) are left out, since each doesn't hold that charge here, and takes electrons from the valence band or from distant atoms. The P vacancy (5−), the P vacancy (4−), the Se vacancy (4−), the Se vacancy (3−), interstitial Co (3−), interstitial Co (2−), interstitial P (3−), interstitial P (2−), interstitial Se (4−), interstitial Se (3−), Co on P (4−), Co on Se (3−), P on Co (2−), P on Co (−), P on Se (3−), P on Se (2−), Se on Co (−) and Se on P (−) are left out, since each doesn't hold that charge here, and gives electrons to the conduction band or to distant atoms. Whether a defect holds a charge was tested only in PBEsol or r²SCAN, so a state that is left out might be held with the Fermi level between r²SCAN's band edge and HSE06's. Both limits lie beyond r²SCAN's own band edges, so such a state could pin the Fermi level sooner. A hole or an electron in a wide orbital that is made of a band's own states is taken to move with that band's edge from r²SCAN to HSE06. The formation energies above include that change, which is 0.64 eV for the Co vacancy (3+), 0.32 eV for the Co vacancy (2+, spin 1/2), 0.64 eV for the PSe vacancy (+), 0.96 eV for the PSe vacancy (2+, spin 1/2), 0.64 eV for interstitial P (5+), 0.32 eV for interstitial P (4+, spin 1/2), 0.64 eV for interstitial Se (4+), 0.32 eV for interstitial Se (3+, spin 1/2), 1.93 eV for Co on Se (5+), 0.32 eV for P on Co (+, spin 1/2), 0.64 eV for Se on Co (3+), 0.32 eV for Se on Co (2+, spin 1/2), 0.64 eV for the Se vacancy (2−, spin 1), 0.32 eV for the Se vacancy (−, spin 1/2), 0.64 eV for the PSe vacancy (3−, spin 1), 0.32 eV for the PSe vacancy (2−, spin 3/2), 1.27 eV for the PSe vacancy (4−, spin 1/2), 0.64 eV for interstitial P (−), 1.27 eV for interstitial Se (2−), 0.95 eV for interstitial Se (−, spin 1/2) and 0.64 eV for Co on Se (2−, spin 3/2).", "The remaining notes are on the crystal's structure and ground state.", "At its size, the gap in r²SCAN is typically 20 to 40% too narrow, by our tests, and can be under half the real one."]}, "run_times": {"this_property": ["Our DFT code, r²SCAN single point (24 atoms, 24 k-points): 16 s on 4 vCPUs (Intel Xeon).", "Our DFT code, HSE06 single point with band energies (24 atoms, 75 k-points, bands at 6 k-points): 9.3 min on 32 vCPUs (Intel Xeon).", "Our DFT code, r²SCAN single point with band energies (24 atoms, 64 k-points, bands at 4 k-points): 47 s on 4 vCPUs (Intel Xeon).", "Our DFT code, r²SCAN DFPT Γ-point phonons, permittivity and Born charges with their ground state (24 atoms, 64 k-points, further k-points of its own for the field's response): 4.0 min on 16 vCPUs (Intel Xeon).", "pydefect, finite-size charge corrections, 310 runs: 1 to 4 s each on 4 vCPUs, summing to 12 min.", "Its runs, timed or not, include those on the perfect crystal, and any on an element, but not those behind its hull of competing phases."]}}